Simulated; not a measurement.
{"series": "F going under PtSi(011)", "what_changes": "the coverage", "about": "These values are gathered from the members' own records, and the series may have further members that aren't given here. A pair of members is compared in the methods that have both. The methods disagree on it if two put it in opposite orders, each by more than any stated margin, and it's otherwise too close to tell if one is within that margin. Signs are counted likewise. A percentage is null where the mean size is within the margin. Agreement between methods doesn't show that they're right.", "quantities": [{"quantity": "the shallow state's energy over that on the face, in eV"}, {"quantity": "the deep state's energy over that on the face, in eV"}, {"quantity": "the barrier from the face to the shallow state, in eV"}, {"quantity": "the barrier from the shallow state to the deep state, in eV", "methods_and_checks": ["Plane-wave PAW DFT in VASP 6.6.1, with its usual datasets at 450 eV. rev-vdW-DF2 made the structures, from the proposals of the learned potential PET-MAD. RPBE, BEEF-vdW and r²SCAN+rVV10 are single points on those, with all lengths scaled to each one's own lattice. The face is an ideal one, in a small cell with no other defect, and energies are electronic unless they say otherwise. The shallow zone is the first 2 to 3 Å under the face, and the deep one the next as many. The values are for one atom going under, while any others stay on the face. Our check against measurements, mostly quoted ones, had only lone atoms in pure metals, with no halogen and only two on a lattice site. It added the interstitials' zero-point energies. For the deepest H's energy against the enthalpy of solution in the bulk, in 14 cases (H), rev-vdW-DF2 was off by a mean 0.11 eV (24% of their mean size), and by 21% in the changes between them, which met our mark. The first figure is 42% in RPBE, 52% in BEEF-vdW and 23% in r²SCAN+rVV10. For the face's state against the deepest, beside the enthalpy of segregation, in 15 cases (C, S, Si and H), rev-vdW-DF2 was off by a mean 0.29 eV (23% of their mean size), and by 56% in the changes between them, which missed our mark. The first figure is 25% in RPBE, 25% in BEEF-vdW and 30% in r²SCAN+rVV10. Those on a lattice site were off by 0.70 eV (50%) and 0.75 eV (79%), against measurements that we had marked beforehand as weak. For the barriers against measured ones, most of which are of diffusion in the bulk and were set beside the inner hop's, in 15 cases (C, H, N and O), rev-vdW-DF2 was off by a mean 0.24 eV (18% of their mean size), and by 34% in the changes between them, which missed our mark. The first figure is 17% in RPBE, 19% in BEEF-vdW and 19% in r²SCAN+rVV10."], "members": [{"member": "1.3 on each nm²", "rev-vdW-DF2": 1.81, "RPBE": 1.86, "BEEF-vdW": 1.82, "r²SCAN+rVV10": 2.08}, {"member": "5.1 on each nm²", "note": "The shallow state has a close rival in its zone, which is 0.06 eV lower in rev-vdW-DF2 on the structures' mesh.", "rev-vdW-DF2": 1.85, "RPBE": 1.87, "BEEF-vdW": 1.87, "r²SCAN+rVV10": 2.07}], "agreement": {"margin": 0.05, "all methods": {"on_each_member's_sign": {"agree": 2, "disagree": 0}, "on_each_pair's_order": {"agree": 0, "disagree": 0, "too_close_to_tell": 1}}, "RPBE against rev-vdW-DF2": {"on_each_member's_sign": {"agree": 2, "disagree": 0}, "on_each_pair's_order": {"agree": 0, "disagree": 0, "too_close_to_tell": 1}, "mean_difference": 0.035, "mean_absolute_difference_as_percent_of_the_mean_size": 1.9, "mean_absolute_difference_in_changes_between_members_as_percent_of_their_mean_size": null}, "BEEF-vdW against rev-vdW-DF2": {"on_each_member's_sign": {"agree": 2, "disagree": 0}, "on_each_pair's_order": {"agree": 0, "disagree": 0, "too_close_to_tell": 1}, "mean_difference": 0.015, "mean_absolute_difference_as_percent_of_the_mean_size": 0.8, "mean_absolute_difference_in_changes_between_members_as_percent_of_their_mean_size": null}, "r²SCAN+rVV10 against rev-vdW-DF2": {"on_each_member's_sign": {"agree": 2, "disagree": 0}, "on_each_pair's_order": {"agree": 0, "disagree": 0, "too_close_to_tell": 1}, "mean_difference": 0.245, "mean_absolute_difference_as_percent_of_the_mean_size": 13.4, "mean_absolute_difference_in_changes_between_members_as_percent_of_their_mean_size": null}}}]}